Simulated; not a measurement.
{"formula": "Cu2HgGeTe3S", "space_group": "Cm", "property": "electronic permittivity and Born charges", "method": {"name": "HSE06 perturbation theory, with the ions held, on the structure from r²SCAN+rVV10", "program": "dft", "known_error": "In our tests of HSE06 on 19 crystals without moments, the electronic permittivity was typically 2% from the measured one, and at worst 35% too low."}, "notes": ["HSE06, or a U, can also open a gap in a crystal that is really a metal, and an insulator's response then doesn't apply to it.", "The structure's stability wasn't tested in HSE06.", "The remaining notes are on the crystal's structure and ground state.", "The ground state's two gaps alone don't show whether spin–orbit coupling has inverted the bands.", "r²SCAN+rVV10 puts Cu's and Ag's filled d levels too high, so such a compound's gap is typically 0.6 to 1.1 eV too narrow, and can close."], "caution": "Some of these results are doubtful; see the notes after them.", "values": {"electronic_permittivity": null, "refractive_index": null, "principal_refractive_indices": null, "birefringence": null, "reflectance_below_the_gap": null, "electronic_polarisability_Å3_per_formula_unit": null, "electronic_permittivity_tensor": null, "born_charges_e": null}, "structure": {"cell": {"a": 8.453, "b": 8.495, "c": 7.092, "beta": 125.67}, "sites": [["Cu", "4b", 0, 0.2237, 0], ["Hg", "2a", 0.4859, 0, 0.4676], ["Ge", "2a", 0.0084, 0, 0.462], ["Te", "2a", 0.6251, 0, 0.1884], ["Te", "4b", 0.1319, 0.2347, 0.7537], ["S", "2a", 0.0987, 0, 0.2137]], "relaxed_in": "r²SCAN+rVV10", "starting_structure": "a calculated one from the Open Quantum Materials Database"}, "ground_state": {"method": "r²SCAN+rVV10", "program": "dft", "energy_above_hull_meV_per_atom": 36, "magnetic_order": "none"}, "notes_on_the_results": {"notes": ["The numbers that follow are only as calculated, and are too unsure to count as results. The response to a field didn't converge with the k-points of our usual mesh, and no finer one was run.", "Electronic permittivity ε∞, with the ions held: 10.92 along b, and from 9.59 to 10.53 in the plane of a and c, with a mean of 10.35. Well below the gap and above the vibrations, the mean gives a refractive index of 3.217, and the birefringence is 0.207.", "Born charges in e, as means over directions: Cu +0.88 (principal values +0.68, +0.94 and +1.01), Hg +2.90 (principal values +2.49, +3.10 and +3.11), Ge +2.47, Te1 −1.53 (principal values −2.34, −1.23 and −1.01), Te2 −1.51 (principal values −2.43, −1.41 and −0.68), S −2.59 (principal values −3.68, −2.28 and −1.80).", "The crystal has no gap in r²SCAN+rVV10, and a separate run found one of 0.37 eV in HSE06. Band gap in HSE06, with spin–orbit coupling: 0.25 eV, against 0.37 eV without it. With it the least direct gap is 0.37 eV.", "Where the gap without exact exchange is narrow or closed, as it is here, HSE06's electronic permittivity can be far off."]}, "run_times": {"this_property": ["HSE06 single point (8 atoms, 36 k-points): 16 s on 16 vCPUs (AMD EPYC).", "HSE06 DFPT permittivity and Born charges with their ground state (8 atoms, 36 k-points): 52 min on 16 vCPUs (Intel Xeon).", "Together these used 14 vCPU-hours."]}}